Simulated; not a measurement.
{"formula": "PrCuPb", "space_group": "P6_3/mmc", "property": "surface energy and work function", "of": {"face": "(0 0 0 1)", "termination": "half a plane of Pr, with CuPb at 2.02 Å beneath it as cut"}, "method": {"name": "r²SCAN on a slab", "program": "our DFT code", "known_error": "In our r²SCAN tests, work functions were 0.2 eV too low on average and up to 0.7 (37 faces of 16 crystals), and five elements' mean surface energies within 21% of measurement; compounds' are untested."}, "notes": ["The surface stress is rough: in our test on one face of a metal, it went from 0.8 to 1.9 N/m with the mesh and the thickness.", "The cut leaves half of one plane on each side, and a face that ends in a whole plane can have very different values.", "The cut breaks 16.3 Pr–Cu (3.35 Å) and 16.3 Pr–Pb (3.35 Å) bonds per nm², for the two new faces together.", "The slab is bare and stoichiometric. A learned potential (PET-OMat) chose its cut and starting positions, from which r²SCAN relaxed it, with its middle held. A reconstruction may have been missed, and no other thickness was tried.", "The values leave out spin–orbit coupling.", "The remaining notes are on the crystal's structure and ground state.", "A real form can lie above another if it is made at high pressure or temperature. DFT can also misrank two forms, as r²SCAN puts rutile above anatase, and hcp Co above bcc.", "Pr is calculated as trivalent, with its 4f electrons held in the core, so their moment and levels are left out. Its PAW file is pslibrary's, regenerated with an added f projector that was set by agreement with VASP.", "The ground state's values with spin–orbit coupling are our DFT code's without it, plus the changes that VASP finds in r²SCAN, since our DFT code can't add it with our PAW files that hold 4f electrons in the core."], "caution": "Some of these results are doubtful; see the notes after them.", "values": {"surface_energy_J_per_m2": 1.13, "work_function_eV": 2.24, "tensile_surface_stress_averaged_over_directions_N_per_m": 0.0, "outer_atoms_move_out_from_slab_middle_A": {"Pr": -0.42}}, "structure": {"cell": {"a": 4.617, "c": 8.095}, "sites": [["Pr", "2a", 0, 0, 0], ["Cu", "2c", "1/3", "2/3", 0.25], ["Pb", "2d", "1/3", "2/3", 0.75]], "relaxed_in": "r²SCAN", "starting_structure": "a calculated one from the Materials Project", "slab": {"atoms": 24, "thickness_A": 16.2, "surface_cell": {"a": 4.62, "b": 8.0, "gamma": 90.0}}}, "ground_state": {"method": "r²SCAN", "program": "our DFT code", "energy_above_hull_meV_per_atom": 46, "magnetic_order_without_4f_moments": "none"}, "notes_on_the_results": {"notes": ["Relaxed in a learned potential, the crystal itself gains a little by distorting, which may have lowered this surface energy by up to 0.08 J/m².", "The remaining notes are on the crystal's structure and ground state.", "The crystal lies 46 meV per atom above another structure of this formula, one from Alexandria in space group F-43m."]}, "run_times": {"this_property": ["The learned potential PET-OMat, first guess at the structure, which DFT may not use (6 atoms): 7 s on 4 vCPUs (AMD EPYC).", "The learned potential PET-OMat, screening and relaxations of candidate slabs, 4 runs (at most 112 atoms): from 25 s (1 face) to 3.6 min (13 faces) on 16 vCPUs (AMD EPYC), summing to 6.9 min.", "Our DFT code, r²SCAN relaxation in a fixed cell, 3 runs (cell with vacuum, 6 steps): from 64 s (24 atoms, 40 k-points) to 77 s (42 atoms, 15 k-points) on 16 vCPUs (Intel Xeon), summing to 3.5 min.", "Our DFT code, r²SCAN single point, 5 runs: from 32 s (12 atoms, 756 k-points) to 77 s (42 atoms, 35 k-points, cell with vacuum) on 16 vCPUs (Intel Xeon), summing to 4.8 min.", "Our DFT code, r²SCAN single point (6 atoms, 1,428 k-points): 85 s on 4 vCPUs (Intel Xeon).", "Together these used 4.2 vCPU-hours.", "These runs were for 3 cuts of its faces together."]}}